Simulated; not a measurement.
{"step": "Rh(Me-amd)(CO)2* → Rh(CH3NC(CH3)NCH2)(CO)2* + H*", "covered_by": "O*, 16 in the cell, or 10.2 a nm²", "abbreviations": {"Me-amd": "N,N'-dimethylacetamidinate, C4H9N2"}, "face": "Rh(111)", "about": "Part of a network of reactions for the thermal atomic layer deposition of Rh on itself. The slab was cut from the crystal at rev-vdW-DF2's lattice (a = 3.811 Å), and is 6.6 Å thick, with its lowest 50% of atoms held. In rev-vdW-DF2's tests of this slab with Cl, CO and an adatom, a finer k-mesh than the energies' moved an energy of adsorption by up to 0.01 eV (0.6%), a wider cell (where the site was the same) by 0.04 eV (2.1%), and more held layers by 0.06 eV (3.0%), where the percentages are of those energies' mean size. The clean slab has no moment in rev-vdW-DF2, but r²SCAN+rVV10 has a magnetic state that is 3 meV an atom lower, which isn't used.", "method": "Plane-wave PAW DFT in our DFT code. rev-vdW-DF2 made the structures and vibrations, from starts that learned potentials proposed, and r²SCAN+rVV10, optB88-vdW and RPBE are single points on those structures. optB88-vdW is close kin to rev-vdW-DF2, so their agreement shows little. RPBE has no dispersion, so it binds large fragments too weakly, to the slab and to each other. A star marks what is adsorbed. Energies are electronic, with no zero-point energy unless they say so. PET-MAD ran with D3 dispersion. The slab is Rh100, with its lowest 50 atoms held, in a cell of 1.57 nm² by 25 Å, with a dipole correction. Its k-mesh is 2×2 shifted for structures and 3×3 for energies, which are extrapolated from a Gaussian smearing of 0.2 eV. Each energy had a search for lower electronic states. rev-vdW-DF2's also tested for a magnet, and the other methods have spin only where it found one. In a bond or a structure the slab's atoms are marked (s) and the layer's (l), and z is from the slab's highest atom under the layer alone. Atoms count as bonded within 1.22 times the sum of their covalent radii plus 0.1 Å, and hollows of different stacking aren't told apart. Wavenumbers are with the slab held still, so by the reduced mass the stretch of a bond to one of its atoms is too low, by up to about half where that atom is much the lighter. The layer is held still too, so the stretch of a heavy atom's bond to one of its light atoms can be several times too low. The layer's copies are spectators, and whatever the equation names is added to them. Every structure has that same count, which stay whole on the slab but are arranged anew, and its energy is taken against the layer alone, as its own search arranged it, which needn't be the lowest way. What is added can squeeze the spectators into the rest of a small cell, which can cost more than on a wide face at this coverage. Only a metal atom that is added, bare or in a complex, may bond to spectators, and not if one of its ligands is their like. Any other bond to one counts as another species, and so as another step. Whether such a layer would form, or last at a process's temperature, isn't tested here. Each reactant and product is at its lowest found, in a cell of its own with the whole layer. But Rh(Me-amd)(CO)2* was sought by landing the free molecule, so a lower form may lie behind a barrier. A path may pass through such a form, and the values still count from the given one.", "the_layer_alone_in_rev-vdW-DF2": {"copies_by_their_bonds": {"O to 3 Rh": 16}}, "search": "The learned potential PET-MAD began 18 scans and 40 guesses with the bonds half made, tried tops in 64 further arrangements of the spectators, and refined the lowest. DFT tried 3 of its lowest paths, and a lower one may exist. Moves between sites, of the spectators too, are taken to be faster than the step.", "known_errors": ["Against 15 barriers of small molecules on Ru, Rh, Ir and NiAl, derived from measurements (three are those of functionals that match molecular beams, one of them RPBE), the mean absolute error was 0.41 eV (46% of the mean size) in rev-vdW-DF2, 0.50 (55%) in r²SCAN+rVV10, 0.35 (39%) in optB88-vdW and 0.16 (18%) in RPBE. On average rev-vdW-DF2 put the 7 from the gas 0.56 eV (77%) too low, the 5 splittings on the surface 0.29 eV (31%) too low and the 3 recombinations 0.28 eV (22%) too high. In rev-vdW-DF2, 29 differences between them of over 0.2 eV (0.87 on average) were 58% off, and 86% had the right sign. So rev-vdW-DF2 missed our pass mark (0.2 eV and 25%, with differences under 50% off and 85% right in sign). RPBE met it. Trends between faces are barely tested. No measured case had a halogen, a precursor or a large ligand, or was on Mo or a silicide.", "In all 26 whole reactions that were checked against tabulated enthalpies (of metal halides, carbonyls and RuO₄), all four methods put the way from the gaseous precursor to the film too far uphill, by a mean 1.6 to 1.9 eV a molecule (47% to 57% of the mean size). Their spread doesn't show this error, and how it's shared among the steps is unknown.", "That check is of clean faces. Among spectators only two values were checked, water's binding among O on Ru and CO's barrier to burning among O on Rh (with 0.44 of a layer, against the measured 0.5), and the mean absolute error was 0.18 eV (20% of the mean size) in rev-vdW-DF2, 0.33 (37%) in r²SCAN+rVV10, 0.18 (21%) in optB88-vdW and 0.27 (30%) in RPBE. These are too few for a pass.", "A lower arrangement may exist. A fragment that is no step's reactant has seldom had such a start.", "Of 161 random states and tops on covered faces, a search twice as long from another seed found one lower by over 0.1 eV for 29 (18%), by 1.12 eV at most, and only a higher one for 25. It found one for 1 of the 2 that had none.", "In 14 random cases with no spin in the narrower cells, VASP's r²SCAN+rVV10 gave the saddles' heights over their two ends within 0.008 eV of this program's on average (1.0% of their mean size), and 0.04 eV at worst."], "outcome": "The top is a saddle that was converged on DFT's forces, with a negative curvature along its mode. DFT relaxations from its two sides gave the structures before and after it. Those could stop at 0.05 eV/Å, so either may be a shelf and no true minimum.", "top_above_the_reactants_eV": {"covered": {"rev-vdW-DF2": 0.79, "r²SCAN+rVV10": 1.14, "optB88-vdW": 0.73, "RPBE": 0.0, "range": "1.14 eV, 171% of their mean size (0.41 eV without RPBE)"}, "clean": {"rev-vdW-DF2": 0.7, "r²SCAN+rVV10": 0.82, "optB88-vdW": 0.71, "RPBE": 0.42}}, "top_above_the_free_molecule_eV": {"covered": {"rev-vdW-DF2": -1.0, "r²SCAN+rVV10": -1.47, "optB88-vdW": -1.22, "RPBE": 1.14, "range": "2.61 eV, 216% of their mean size (0.47 eV without RPBE)", "signs": "differ, but only by RPBE's"}, "clean": {"rev-vdW-DF2": -2.86, "r²SCAN+rVV10": -3.4, "optB88-vdW": -2.8, "RPBE": -0.56}}, "rise_of_the_top_from_the_clean_face_eV": {"rev-vdW-DF2": 1.86, "r²SCAN+rVV10": 1.93, "optB88-vdW": 1.58, "RPBE": 1.69, "range": "0.35 eV, 20% of their mean size (0.35 eV without RPBE)", "signs": "agree"}, "rates": {"about": "By transition-state theory, at kT/h over the highest in free energy of the top and the two sides, with no tunnelling, diffusion or count of equivalent paths. Where two fragments meet, a constant is per site, and is to be multiplied by both coverages. The adsorbate's atoms vibrate harmonically on a rigid slab, with imaginary modes and those under 50 cm⁻¹ raised to that, which understates the entropy of what is loosely bound. They leave out the layer's own vibrations and the entropy of its arrangements. The products apart have no energy here, so no rise to them is counted.", "°C": [200, 300, 400], "forward": {"rev-vdW-DF2_zero_point_change_to_the_top_eV": -0.17, "rev-vdW-DF2_prefactor_over_the_top_at_300_°C_per_s": "1.6e+14", "log10_rate_constant_per_s": {"rev-vdW-DF2": [7.5, 8.7, 9.6], "r²SCAN+rVV10": [3.7, 5.6, 7.0], "optB88-vdW": [8.2, 9.3, 10.1], "RPBE": [13.0, 13.1, 13.1], "range": [9.3, 7.5, 6.1], "range_without_RPBE": [4.5, 3.7, 3.1]}}, "from_the_gas": {"about": "Of an ideal gas that is trapped at every collision, and then either leaves or takes this step, on 15 sites a nm². It assumes a free way to where the path begins, which may be a ready hole in the layer, so the real chance may be orders of magnitude lower.", "collisions_per_site_and_s_at_10_Pa": [5200.0, 4700.0, 4300.0], "log10_chance_per_collision_if_the_way_in_is_free": {"rev-vdW-DF2": [0.0, 0.0, 0.0], "r²SCAN+rVV10": [0.0, 0.0, 0.0], "optB88-vdW": [0.0, 0.0, 0.0], "RPBE": [-20.7, -18.3, -16.6], "range": [20.7, 18.3, 16.6], "range_without_RPBE": [0.0, 0.0, 0.0]}}}, "in_rev-vdW-DF2": {"apart": {"Rh(Me-amd)(CO)2*": "Rh to 3 Rh; N to 1 Rh; C to 1 Rh"}, "along_the_path": {"before": {"eV_against_the_top_on_the_structures_mesh": -0.35, "parting_C13–H15_Å": 1.1, "bonded": "no bond to the slab"}, "top": {"eV_against_the_top_on_the_structures_mesh": 0.0, "parting_C13–H15_Å": 1.55, "bonded": "H to 1 Rh"}, "after": {"eV_against_the_top_on_the_structures_mesh": -0.28, "parting_C13–H15_Å": 3.07, "bonded": "H to 3 Rh"}}, "at_the_top": {"bonds_to_the_slab_Å": {"H15–Rh(s)": [1.72]}, "own_bonds_Å": {"Rh1–N6": 2.09, "C2–N6": 1.44, "N6–C7": 1.3, "C7–C8": 1.48, "Rh1–N12": 2.07, "C7–N12": 1.4, "N12–C13": 1.33, "Rh1–C17": 1.86, "C17–O18": 1.15, "Rh1–C19": 1.86, "C19–O20": 1.15}, "bader_charge_e": 0.7, "bader_charges_e": {"Rh1": 0.68, "C2": 0.35, "N6": -1.1, "C7": 0.98, "C8": 0.01, "N12": -1.13, "C13": 0.52, "C17": 1.03, "O18": -1.08, "C19": 1.01, "O20": -1.08}, "work_function_eV": {"the_layer_alone": 6.56, "with_it": 5.18}, "wavenumbers_cm-1": "647i 16 31 43 45 69 83 85 92 99 109 121 135 196 229 256 282 329 337 361 442 453 465 477 513 539 551 583 604 605 784 822 920 977 1006 1080 1098 1125 1165 1259 1277 1356 1380 1405 1406 1415 1438 1451 1529 1608 2018 2066 2939 2940 2988 2991 3001 3032 3071 3099", "to_the_nearest_spectators_Å": ["H14–O(l) 2.30", "H16–O(l) 2.66", "C17–O(l) 2.77"], "structure_Å": "Rh1 0.00 0.00 3.55; C2 2.58 2.02 3.88; H3 3.64 2.01 3.60; H4 2.47 2.34 4.93; H5 2.05 2.76 3.25; N6 1.95 0.74 3.70; C7 2.55 -0.41 3.51; C8 4.00 -0.73 3.50; H9 4.62 0.17 3.60; H10 4.28 -1.23 2.56; H11 4.23 -1.42 4.32; N12 1.55 -1.36 3.33; C13 1.76 -2.57 2.83; H14 2.77 -3.02 2.87; H15 1.77 -2.42 1.28; H16 0.91 -3.26 2.81; C17 -1.51 -1.09 3.66; O18 -2.39 -1.79 3.87; C19 -1.08 1.51 3.74; O20 -1.72 2.45 3.86; Rh(s) 2.75 -2.45 -0.13; O(l) 4.15 -3.21 1.04; O(l) -1.10 -3.20 1.07; O(l) -2.43 -0.93 1.05"}}, "notes": ["The two faces' tops are bound in unlike ways, so their difference includes a change of path.", "In RPBE the reactant lies above the free molecule at this structure, so barriers and rates from that state mean little there."], "doubts": ["The barrier to getting through the layer from the gas has no estimate here, and may be what limits this step."], "notes_on_the_results": {"doubts": ["Rh(Me-amd)(CO)2* on the clean face has a ligand that touches its Rh only by another atom than the usual C, which is 2.60 Å away."]}, "run_times": ["a search for a fragment's layers with the learned potential PET-MAD (133 atoms): 1,316 s on 16 vCPUs (AMD EPYC).", "anneals by molecular dynamics, and relaxations with a learned potential, and not DFT (116 atoms): 147 s on one shared H100.", "relaxations with a learned potential, and not DFT (116 atoms): 1 s on one shared H100.", "rev-vdW-DF2 relaxation of a slab in our DFT code, 4 runs (116 atoms): 80 to 96 s each on 16 vCPUs (AMD EPYC).", "rev-vdW-DF2 single point on a slab in our DFT code, with a search for lower electronic states, 4 runs (116 to 136 atoms): 46 to 2,979 s each on 16 vCPUs (AMD EPYC, Intel Xeon).", "a search for a fragment's poses with the learned potential PET-MAD (120 atoms): 2,304 s on 16 vCPUs (AMD EPYC).", "a search for a step's saddles with the learned potential PET-MAD, 2 runs (120 to 136 atoms): 1,268 to 1,670 s each on 16 vCPUs (AMD EPYC, Intel Xeon).", "a search for a fragment's poses among spectators with the learned potential PET-MAD (136 atoms): 1,751 s on 16 vCPUs (Intel Xeon).", "rev-vdW-DF2 search for a saddle and its ends in our DFT code, with the learned potential PET-MAD choosing the steps (136 atoms): 5,311 s on 16 vCPUs (Intel Xeon).", "r²SCAN+rVV10 single point on a slab in our DFT code, with a search for lower electronic states, 2 runs (116 to 136 atoms): 272 to 937 s each on 16 vCPUs (AMD EPYC, Intel Xeon).", "optB88-vdW single point on a slab in our DFT code, with a search for lower electronic states, 2 runs (116 to 136 atoms): 91 to 177 s each on 16 vCPUs (AMD EPYC, Intel Xeon).", "RPBE single point on a slab in our DFT code, with a search for lower electronic states, 2 runs (116 to 136 atoms): 90 to 304 s each on 16 vCPUs (Intel Xeon).", "rev-vdW-DF2 force constants of an adsorbate by finite differences in our DFT code, 4 runs (136 atoms): 1,701 to 2,855 s each on 16 vCPUs (AMD EPYC, Intel Xeon)."]}